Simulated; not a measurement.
{"formula": "Sc2CuSb4", "space_group": "P-4m2", "property": "relaxed structure and formation energy", "method": {"name": "r²SCAN", "program": "dft", "known_error": "On compounds other than oxides and halides in our tests, it missed measured formation enthalpies by 0.06 eV per atom and volumes by 1.6% on average. Its competing phases and elements may have used any of our builds. Put on one zero, their energies agreed within 0.13 meV per atom in nine of ten, but about one magnetic run in fifty ended in another state."}, "notes": ["A learned potential took the relaxation's first steps, and DFT finished it. No distortion of lower symmetry was looked for, except any that an order of spins or orbitals brings, so the crystal may be unstable against one.", "The values with spin–orbit coupling rest on a further run, with no atom moved. All the others leave it out.", "The hull is built from a list of measured and predicted phases of these elements, in the same method. Most of those were relaxed by a learned potential and then loosely by DFT, which in a few left the potential's cell as it was.", "In our tests the cohesive energies of 22 transition metals missed by 0.4 eV per atom on average, and a compound carries its elements' errors in proportion.", "The states at the Fermi level are averaged over about 0.1 eV.", "A label such as Sb1 counts that element's sites, in the structure's order.", "The formation energy is relative to hcp Sc (ferromagnetic in r²SCAN, unlike the real metal; the moments lower that metal by about 40 meV per Sc atom), fcc Cu and rhombohedral Sb.", "Our list of phases has no other structure of this formula, so none was compared."], "structure": {"cell": {"a": 4.232, "c": 9.036}, "sites": [["Sc", "2g", 0, 0.5, 0.239], ["Cu", "1a", 0, 0, 0], ["Sb", "1c", 0.5, 0.5, 0.5], ["Sb", "1d", 0, 0, 0.5], ["Sb", "2g", 0, 0.5, 0.8508]], "relaxed_in": "r²SCAN", "before_relaxation": {"source": "a calculated one, made by putting other elements into a structure from the Materials Project or the Crystallography Open Database and relaxing it with the learned potential PET-OMat", "space_group": "P-4m2", "cell": {"a": 4.247, "c": 9.073}, "sites": [["Sc", "2g", 0, 0.5, 0.2383], ["Cu", "1a", 0, 0, 0], ["Sb", "1c", 0.5, 0.5, 0.5], ["Sb", "1d", 0, 0, 0.5], ["Sb", "2g", 0, 0.5, 0.8462]]}}, "values": {"formation_energy_eV_per_atom": -0.57, "energy_above_hull_meV_per_atom": 71, "cohesive_energy_eV_per_atom": 3.73, "band_gap_eV": 0.0, "states_at_fermi_level_per_eV_per_atom": 0.37, "unenhanced_sommerfeld_coefficient_mJ_per_K2_per_mol_of_atoms": 0.88, "density_g_per_cm3": 6.57, "volume_Å3_per_atom": 23.13, "magnetic_order": "none", "formation_energy_with_spin_orbit_eV_per_atom": -0.57, "band_gap_with_spin_orbit_eV": 0.0, "states_at_fermi_level_with_spin_orbit_per_eV_per_atom": 0.38, "dimensions_of_bonding": 3, "is_polar": false, "nearest_neighbours_Å": {"Cu–Sb": 2.51, "Sb–Sb": 2.99, "Sc–Cu": 3.02}, "neighbours": {"Sc": "2 Cu at 3.02 Å and 9 Sb (4 at 3.10, 4 at 3.17 and 1 at 3.51 Å)", "Cu": "4 Sb at 2.51 Å and 4 Sc at 3.02 Å", "Sb1": "4 Sb at 2.99 Å and 4 Sc at 3.17 Å", "Sb2": "4 Sb at 2.99 Å and 4 Sc at 3.17 Å", "Sb3": "2 Cu at 2.51 Å (115° apart) and 5 Sc (4 at 3.10 and 1 at 3.51 Å)"}, "lowest_mixture_of_other_formulas": [{"formula": "ScSb", "space_group": "Fm-3m", "share_of_atoms": 0.571, "formation_energy_eV_per_atom": -1.121, "structure_is_from": "the Materials Project"}, {"formula": "Sb", "share_of_atoms": 0.286}, {"formula": "Cu", "share_of_atoms": 0.143}], "energy_above_that_mixture_meV_per_atom": 71}, "notes_on_the_results": {"notes": ["No lower state came from starting with parallel spins."]}, "run_times": {"relaxation_and_ground_state": ["The learned potential PET-MAD, first guess at the structure, which DFT may not use (7 atoms): 10 s on 4 vCPUs (Intel Xeon).", "r²SCAN single point, 5 runs (7 atoms): from 10 s (64 k-points, spin-polarised) to 40 s (576 k-points) on 4 vCPUs, summing to 86 s.", "r²SCAN relaxation, 2 runs (7 atoms, 6 steps): 13 s (216 k-points) and 47 s (576 k-points) on 4 vCPUs (Intel Xeon 6975P-C).", "r²SCAN single point with band energies (7 atoms, 294 k-points, bands at 144 k-points): 13 s on 4 vCPUs (Intel Xeon 6975P-C).", "r²SCAN single point with density of states (7 atoms, 128 k-points, 1,024-point k-mesh for the density of states): 25 s on 4 vCPUs (Intel Xeon 6975P-C).", "r²SCAN+SOC single point with density of states (7 atoms, 128 k-points, 1,024-point k-mesh for the density of states): 41 s on 4 vCPUs (Intel Xeon 6975P-C).", "Together these used 16 vCPU-minutes."]}}